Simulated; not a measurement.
{"property": "how strain changes a hop's barrier", "host": "wurtzite ZnO", "formula": "ZnO", "defect": "an interstitial F", "symbol": "F_i", "method": "Plane-wave PAW DFT, in a supercell of 140 sites with one k-point away from Γ, Gaussian smearing of 0.01 eV and no symmetry, at 0 K and without vibrations, dispersion or spin–orbit coupling. The starts are the lowest form and the highest saddle of the lowest path for long-range travel that a search with elastic bands had found in r²SCAN, without strain and with an older build. r²SCAN relaxed the atoms to 0.005 eV/Å without strain, and to 0.01 at each strain of the series. The saddle, to twice those forces, came from a minimum-mode search that tested its curvature and order once but not its ends, and was mostly followed by relaxations across that mode and our own Newton steps along it. HSE06 and PBEsol each moved the atoms again, without strain. Each method has its own lattice and elastic constants, and its cutoff's middle is 570 eV in r²SCAN, 510 eV in HSE06 and 510 eV in PBEsol. Each relaxed cell was searched for lower electronic states. A strained one starts from the unstrained structure and magnetic order, so another form may come lower under strain. Dipoles come from the stress less the perfect supercell's, averaged over the defect's own symmetry. Charged formation energies have Kumagai and Oba's correction, with r²SCAN's static permittivity and its slope in the strain. Their dipoles take the band edge's own slope, in place of the program's estimated offset. A barrier is a plain difference of energies.", "known_error": "This kind missed its check against measurements. The main methods missed five measured migration volumes, all small, by 93% of their mean size on average. Only one was in a host with a gap, germanium, where r²SCAN has the right sign but over twice the size. No saddle's anisotropy was checked. A migration volume can depend on the supercell's size, mostly in oxides and Ge. In r²SCAN a larger supercell changed 13 of 77 migration volumes by over 10% and 0.5 Å³, with a median of 19% among those. Ten of them were among the 32 in oxides, and two among the five in Ge.", "definitions": "Strain and stress are positive in tension. The conventional cell's a lies along x and its b in the plane of x and y, and tensors are listed as xx, yy, zz, yz, xz and xy. The elastic dipole is minus the formation energy's slope in the strain, with the atoms' chemical potentials fixed. The relaxation volume is that energy's slope in the pressure, where 1 Å³ is 6.24 meV/GPa. It's the crystal's change of volume at a fixed number of sites. An atom's listed neighbours are only its nearest, and may leave out bonds that are over about a tenth longer. A charged defect's values depend on where its electrons go, and have the Fermi level tied to the valence band's top unless they name the conduction band. Where a strain splits either edge, dipoles and slopes take its mean. The barrier is the saddle's energy over the lowest form's, which needn't lie beside it, and leaves out the defect's formation. The migration dipole is the saddle's less the mean over the lowest form's orientations, and a positive migration volume means that pressure raises the barrier. Under biaxial strain the crystal is a film on the named plane with a free face, and under uniaxial stress a bar along the named direction with free sides, both by linear elasticity. Slopes are for the printed orientation under each equivalent plane or direction. The series takes at each sign the one that lowers the energy most, as if the defect could turn, and does so for the form and the saddle separately, so it gives the easiest copy of this hop, which needn't be enough for long-range travel. The barrier's slopes hold only while a strain splits the lowest form's orientations by less than kT.", "notes": ["Another path's top lay within 0.15 eV of this saddle, and could come lower under strain.", "This charge needn't be the stable one at a given Fermi level.", "Without strain, one such path runs only within one plane, or any equivalent one, and the search found none as low that spreads further."], "host_crystal": {"space_group": "P6_3mc", "a_b_c_Å": {"r²SCAN": [3.236, 3.236, 5.211], "HSE06": [3.249, 3.249, 5.221], "PBEsol": [3.23, 3.23, 5.213]}, "volume_per_atom_Å3": {"r²SCAN": 11.81, "HSE06": 11.94, "PBEsol": 11.77}, "bulk_modulus_GPa": {"r²SCAN": 150, "HSE06": 145, "PBEsol": 145}, "elastic_constants_in_r²SCAN_GPa": {"C11": 210, "C12": 130, "C13": 113, "C33": 222, "C44": 38, "C66": 40}, "band_gap_eV": {"r²SCAN": 1.26, "HSE06": 2.52, "PBEsol": 0.72}, "gap_under_pressure_meV_per_GPa": {"r²SCAN": 10.3, "HSE06": 16.1, "PBEsol": 9.9}}, "lowest_form": {"charge": -1, "net_spin_μB": 0, "structure_in_r²SCAN": {"point_group_within_0.1_Å": "3m", "in_words": "One F lies between the sites, with 3 Zn at 2.02 Å and 3 O at 2.38 Å.", "nearest_atoms_Å": ["F 0.00 0.00 0.00", "Zn 0.00 1.84 -0.84", "Zn 1.59 -0.92 -0.84", "Zn -1.59 -0.92 -0.84", "O 1.76 -1.02 1.24", "O 0.00 2.04 1.24", "O -1.76 -1.02 1.24"]}, "Bader_charges_and_volumes_in_r²SCAN": "F -0.81 e and 8.9 Å³; the perfect host's O -1.29 e and 13.1 Å³; the perfect host's Zn +1.29 e and 10.5 Å³", "elastic_dipole_eV": {"r²SCAN": [5.2, 5.2, 5.1, 0.0, 0.0, 0.0], "HSE06": [5.8, 5.8, 5.9, 0.0, 0.0, 0.0], "PBEsol": [5.2, 5.2, 5.1, 0.0, 0.0, 0.0]}, "relaxation_volume_Å3": {"r²SCAN": 5.5, "HSE06": 6.4, "PBEsol": 5.7}, "relaxation_volume_with_the_Fermi_level_at_the_conduction_band_Å3": {"r²SCAN": 3.9, "HSE06": 3.8, "PBEsol": 4.1}}, "saddle": {"charge": -1, "net_spin_μB": 0, "structure_in_r²SCAN": {"point_group_within_0.1_Å": "1", "in_words": "One F lies between the sites, with 2 Zn at 1.89 to 2.00 Å. One O lies between the sites, with 3 Zn at 1.88 to 2.00 Å. A site of O, which in the perfect crystal has 4 neighbours at a mean 1.97 Å, is empty, with 3 Zn at 1.97 to 2.09 Å and 1 Zn at 2.55 Å from its middle. The host's other largest moves are Zn by 0.59 Å and O by 0.32 Å.", "nearest_atoms_Å": ["O 0.98 -0.27 -0.70", "F -0.94 -0.01 0.83", "Zn 0.00 0.25 -2.21", "Zn -2.12 1.47 0.75", "Zn 1.66 1.10 0.44", "Zn 0.11 -1.66 0.44", "O -1.82 1.37 2.71"]}, "Bader_charges_and_volumes_in_r²SCAN": "F -0.81 e and 11.4 Å³; O -1.27 e and 11.7 Å³", "elastic_dipole_eV": {"r²SCAN": [6.8, 7.1, 5.6, 0.0, -0.2, -2.3], "HSE06": [8.0, 8.0, 6.7, 0.2, -0.5, -2.4], "PBEsol": [6.7, 6.8, 5.4, 0.1, -0.2, -2.3]}, "relaxation_volume_Å3": {"r²SCAN": 6.9, "HSE06": 8.3, "PBEsol": 6.9}, "relaxation_volume_with_the_Fermi_level_at_the_conduction_band_Å3": {"r²SCAN": 5.3, "HSE06": 5.7, "PBEsol": 5.3}}, "hop": {"largest_moves_between_its_ends": "F by (1.2, 1.2, -0.6) Å and O by (1.1, -0.7, -0.6) Å", "barrier_eV": {"r²SCAN": 0.69, "HSE06": 0.72, "PBEsol": 0.63}, "migration_dipole_eV": {"r²SCAN": [1.6, 1.9, 0.5, 0.0, -0.2, -2.3], "HSE06": [2.2, 2.3, 0.8, 0.2, -0.5, -2.4], "PBEsol": [1.5, 1.7, 0.2, 0.1, -0.2, -2.3]}, "migration_volume_Å3": {"r²SCAN": 1.4, "HSE06": 1.9, "PBEsol": 1.3}, "slopes_of_the_barrier": {"meV_per_%_of_biaxial_strain": {"(0 0 1)": {"r²SCAN": -29, "HSE06": -37, "PBEsol": -30}}, "meV_per_%_of_strain_under_uniaxial_stress": {"[1 0 0]": {"r²SCAN": -6, "HSE06": -10, "PBEsol": -7}, "[1 1 0]": {"r²SCAN": 21, "HSE06": 19, "PBEsol": 21}, "[0 1 0]": {"r²SCAN": -38, "HSE06": -41, "PBEsol": -38}}}, "classical_rates_with_an_assumed_prefactor_of_1e13_per_s": {"at_400_°C": {"log10_of_hops_per_s": {"r²SCAN": 7.8, "HSE06": 7.6, "PBEsol": 8.3}, "factor_at_1_GPa_of_pressure": {"r²SCAN": 0.86, "HSE06": 0.82, "PBEsol": 0.87}, "range_of_the_methods_in_decades": 0.6}}}, "agreement_of_the_methods": "Each of the defect's volumes and slopes has 3 methods. Of the 9 that aren't close to zero, they agree on every sign, and their range is a median 14% of the largest size.", "series_in_r²SCAN": {"hydrostatic_pressure": {"volume_change_%": [-1.5, 0.0, 1.5], "pressure_GPa": [2.33, 0.0, -2.17], "lowest_form": {"mean_distance_from_F_to_its_3_nearest_Zn_Å": [2.024, 2.024, 2.024]}, "saddle": {"mean_distance_from_F_to_its_2_nearest_Zn_Å": [1.942, 1.945, 1.95]}, "barrier_eV": [0.713, 0.694, 0.674]}, "biaxial_strain_on_(0 0 1)": {"strain_%": [-2.0, -1.0, 0.0, 1.0, 2.0], "stress_GPa": [-4.6, -2.27, 0.0, 2.19, 4.27], "volume_change_per_unit_strain": 0.98, "lowest_form": {"mean_distance_from_F_to_its_3_nearest_Zn_Å": [1.999, 2.012, 2.024, 2.037, 2.05]}, "saddle": {"mean_distance_from_F_to_its_2_nearest_Zn_Å": [1.926, 1.935, 1.945, 1.957, 1.971]}, "barrier_eV": [0.738, 0.72, 0.694, 0.661, 0.623]}, "uniaxial_stress_along_[1 0 0]_unless_another_is_named": {"strain_%": [-1.0, 0.0, 1.0], "stress_GPa": [-1.21, 0.0, 1.18], "volume_change_per_unit_strain": 0.26, "lowest_form": {"mean_distance_from_F_to_its_3_nearest_Zn_Å": [2.021, 2.024, 2.027]}, "saddle": {"direction": ["[1 1 0]", null, "[0 1 0]"], "mean_distance_from_F_to_its_2_nearest_Zn_Å": [1.947, 1.945, 1.956]}, "barrier_eV": [0.671, 0.694, 0.657]}}, "run_times": ["r²SCAN relaxation and search for lower states of the perfect supercell, in the DFT code (140 atoms): 112 s on 8 vCPUs (AMD EPYC).", "r²SCAN relaxation and search for lower states, in the DFT code (141 atoms): 103 s on 8 vCPUs (AMD EPYC).", "r²SCAN relaxations and searches for lower states under strain of the perfect supercell, in the DFT code, 5 runs (140 atoms): 156 to 310 s each on 8 vCPUs (AMD EPYC).", "r²SCAN relaxations and searches for lower states under strain, in the DFT code (141 atoms): 976 s on 8 vCPUs (AMD EPYC).", "r²SCAN saddle search and search for lower states, in the DFT code (141 atoms): 392 s on 8 vCPUs (AMD EPYC).", "r²SCAN saddle searches and searches for lower states under strain, in the DFT code (141 atoms): 823 s on 8 vCPUs (AMD EPYC).", "HSE06 relaxation and search for lower states of the perfect supercell, in the DFT code (140 atoms): 24 s on one H200.", "HSE06 relaxation and search for lower states, in the DFT code (141 atoms): 24 s on one H200.", "HSE06 saddle search and search for lower states, in the DFT code (141 atoms): 29 s on one H200.", "PBEsol relaxation and search for lower states of the perfect supercell, in the DFT code (140 atoms): 54 s on 8 vCPUs (AMD EPYC).", "PBEsol relaxation and search for lower states, in the DFT code (141 atoms): 64 s on 8 vCPUs (AMD EPYC).", "PBEsol saddle search and search for lower states, in the DFT code (141 atoms): 78 s on 8 vCPUs (AMD EPYC)."]}